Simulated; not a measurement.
{"formula": "CoGa2", "space_group": "Fddd", "property": "plasma frequency and Fermi velocity", "method": {"name": "r²SCAN", "program": "The DFT code and BoltzTraP2 26.3.1", "known_error": "In our tests on 28 metals, its plasma frequencies missed the measured ones by 13% in the median and were mostly too high, most of all in the magnets Fe and FeSn, at 1.7 and 2.6 times the measured."}, "notes": ["BoltzTraP2 interpolated the bands from 1513 irreducible k-points. The sums over the Fermi surface are at 300 K, without spin–orbit coupling. The plasma frequency is Drude's, unscreened. All electrons are taken to have one mean free path λ, which isn't calculated. Correlations that make electrons heavier are left out.", "The remaining notes are on the crystal's structure and ground state.", "r²SCAN puts the magnetic metals Cr, Fe and Co too low in energy beside many of their compounds, so one that has been made can seem unstable, most of all where that element is among its competing phases."], "values": {"plasma_frequency_eV": 3.89, "rms_fermi_velocity_1e5_m_per_s": 4.11, "resistivity_times_mean_free_path_1e-16_ohm_m2": 14.5, "lowest_plasma_frequency_eV": 3.31, "highest_plasma_frequency_eV": 4.69, "resistivity_times_mean_free_path_along_best_axis_1e-16_ohm_m2": 11.5, "resistivity_times_mean_free_path_along_worst_axis_1e-16_ohm_m2": 18.8}, "structure": {"origin_choice": 2, "cell": {"a": 4.725, "b": 8.795, "c": 16.207}, "sites": [["Co", "16g", 0.125, 0.125, 0.2553], ["Ga", "16f", 0.125, 0.2767, 0.125], ["Ga", "16g", 0.125, 0.125, 0.5238]], "relaxed_in": "r²SCAN", "starting_structure": "a calculated one from the Open Quantum Materials Database"}, "ground_state": {"method": "r²SCAN", "program": "dft", "energy_above_hull_meV_per_atom": 63, "magnetic_order": "none"}, "notes_on_the_results": {"notes": ["The plasma frequency is 4.69 eV along a, 3.52 along c and 3.31 along b, with a root mean square of 3.89. On their own k-mesh, these sums have 0.48 states per eV and atom at the Fermi level.", "The resistivity times λ is 11.5 × 10⁻¹⁶ Ω m² along a, 14.9 along c and 18.8 along b, with a harmonic mean of 14.5.", "The remaining notes are on the crystal's structure and ground state.", "The crystal lies 63 meV per atom above another structure of this formula, one built by analogy with a form of CoZnGa, in space group P4/mmm."]}, "run_times": {"this_property": ["r²SCAN single point with band energies, 8 runs (12 atoms, 320 k-points): from 12 s (bands at 97 k-points) to 48 s (bands at 756 k-points) on 16 vCPUs (AMD EPYC), summing to 3.7 min.", "BoltzTraP2, band interpolation and Boltzmann transport, 4 runs (12 atoms, 8 bands): from 7 s (97 irreducible k-points) to 23 s (1,513 irreducible k-points) on 4 vCPUs (AMD EPYC), summing to 47 s.", "Together these used 62 vCPU-minutes."]}}